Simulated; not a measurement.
{"formula": "Tl3PaGe2Te6", "space_group": "C2/m", "property": "Bader charges", "method": {"name": "r²SCAN+rVV10, with Bader's analysis of the density", "program": "our DFT code", "known_error": "In our tests on over 100 crystals, our DFT code's and VASP's mean charges of an element differed by 0.01 e in the median, and by about 0.3 e at most, in perchlorates, where our DFT code's match a calculation with all the electrons."}, "notes": ["A Bader charge is not an oxidation state: in a salt it's usually smaller, and in an alloy it also counts how the atoms share the space.", "Our own script averages the atoms' charges, and gives any maximum of the density on a bond between two like atoms of a non-metal or metalloid to those atoms.", "The values leave out spin–orbit coupling.", "The remaining notes are on the crystal's structure and ground state.", "Few compounds of Pa have been made, so a missing competing phase is likelier than usual.", "Without spin–orbit coupling, a narrow gap in r²SCAN+rVV10 of a compound of Sb, Te, Hg or Tl can be too wide as well as too narrow.", "With spin–orbit coupling a gap in r²SCAN+rVV10 is usually too narrow, so it needn't be nearer the real one than the gap without."], "values": {"mean_charges_e": {"Tl": 0.45, "Pa": 1.85, "Ge": 0.51, "Te": -0.7}, "mean_basin_volumes_Å3": {"Tl": 32.0, "Pa": 22.5, "Ge": 20.4, "Te": 38.6}}, "structure": {"cell": {"a": 7.575, "b": 13.115, "c": 8.267, "beta": 107.74}, "sites": [["Tl", "2a", 0, 0, 0], ["Tl", "4g", 0, 0.3343, 0], ["Pa", "2d", 0, 0.5, 0.5], ["Ge", "4h", 0, 0.1674, 0.5], ["Te", "4i", 0.2368, 0, 0.708], ["Te", "8j", 0.2351, 0.3335, 0.7065]], "relaxed_in": "r²SCAN+rVV10", "starting_structure": "a calculated one from the Alexandria database"}, "ground_state": {"method": "r²SCAN+rVV10", "program": "our DFT code", "energy_above_hull_meV_per_atom": 12, "magnetic_order": "none"}, "run_times": {"this_property": ["Our DFT code, r²SCAN+rVV10 single point with Bader charges (12 atoms, 100 k-points): 33 s on 16 vCPUs (Intel Xeon)."]}}